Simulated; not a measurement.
{"formula": "CuNiSe2", "space_group": "P-1", "property": "band gap", "method": {"name": "HSE06, without phonons or spin–orbit coupling", "program": "dft", "known_error": "In our tests HSE06 left no gap in two magnets that are measured to have one of about 1 eV or more."}, "notes": ["The calculation keeps the crystal's symmetry, so it could miss a gap that needs orbitals or charges to order, or atoms to pair.", "The remaining notes are on the crystal's structure and ground state.", "Without a U, r²SCAN can turn an insulating sulfide or selenide with moments into a metal, as r²SCAN did GaV₄S₈ in our tests, though most such metals had no gap in HSE06 either."], "caution": "The crystal's structure or ground state is in some doubt; see the notes after the results.", "structure": {"cell": {"a": 3.974, "b": 6.114, "c": 6.201, "alpha": 102.29, "beta": 95.37, "gamma": 99.6}, "sites": [["Cu", "2i", 0.0029, 0.12, 0.203], ["Ni", "2i", 0.3307, 0.5304, 0.2342], ["Se", "2i", 0.1275, 0.2844, 0.8735], ["Se", "2i", 0.4317, 0.7419, 0.6079]], "relaxed_in": "r²SCAN", "starting_structure": "a calculated one from the Alexandria database"}, "values": {"band_gap_eV": 0.0, "sizes_of_the_largest_moments_within_atomic_spheres_μB": {"Ni": 1.12}}, "ground_state": {"method": "r²SCAN", "program": "dft", "energy_above_hull_meV_per_atom": 33, "band_gap_eV": 0.0, "magnetic_order": "antiferromagnetic"}, "notes_on_the_results": {"notes": ["The remaining notes are on the crystal's structure and ground state.", "DFT often gives a metal weak moments that the real one lacks, so this one's may not be real."]}, "run_times": {"this_property": ["HSE06 single point with band energies (16 atoms, 4×4×4 k-mesh, bands at 9 k-points, spin-polarised): 2.0 min on 32 vCPUs (AMD EPYC).", "PBEsol+U single point (16 atoms, 12 k-points, spin-polarised): 14 s on 4 vCPUs (AMD EPYC).", "HSE06 single point (16 atoms, 4×4×4 k-mesh, spin-polarised): 65 s on 32 vCPUs (AMD EPYC).", "Together these used 1.7 vCPU-hours."]}}